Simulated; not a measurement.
{"formula": "ZrO2", "space_group": "P2_1/c", "property": "point defect", "of": {"defect": "Si on Zr's site"}, "method": {"name": "HSE06 supercell at one k-point, with the atoms relaxed from where r²SCAN left them after a search in PBEsol, and corrected for its size, with r²SCAN's changes of energy in a larger supercell of 144 atoms", "program": "VASP 6.6.1, with our DFT code for the band gap and the permittivities, and pydefect 0.10.1 for the correction", "known_error": "This sort of defect wasn't checked systematically, but donors' levels deeper than 0.1 eV were 0.3 eV from measured ones on average, and anion vacancies' 0.5 eV; those tests had no larger supercell and no relaxation in the hybrid. This method failed a later check on impurities of many sorts, though it would have passed without the cases in Ge. It missed 11 of 52 measured levels, and we allowed at most a fifth. With each missed one put at a band edge, it was off by 17% of the gap on average, and a guess of mid-gap by 24%. That leaves out 54 more, which it hadn't settled or hadn't been run for. Of the 33 in hosts other than Ge it missed 2, and was off by 9%, against that guess's 24%."}, "notes": ["Charges from +4 to −2 were calculated, in a supercell of 72 atoms whose images lie 9.6 Å apart. There, at one mean-value k-point, away from Γ, VASP relaxed 77 defect structures with PBEsol, and then, with r²SCAN, the best at each charge that the defect held. A relaxation stops, often at its first step in the second functional, once it is predicted to gain under 4 meV more in the first or 8 meV in the second, and that gain is counted. One that runs out of steps may have up to 50 meV left. The size correction (after Kumagai and Oba) uses a static permittivity of 17 to 23 by axis.", "An electron that might trap itself beside it wasn't sought. This Si has no valence electron left to give once the defect's charge is 0, so at +2 and +4 the further holes are on the host's atoms. Only the nearest neighbours are listed, so longer bonds may be left out.", "The remaining notes are on the crystal's structure and ground state.", "The gap in r²SCAN is typically 20 to 30% too narrow, by our tests."], "values": {"host_band_gap_eV": 5.26, "stable_charges": [4, 2, 0, -1, -2], "transition_levels": [{"charges": "+4/+2", "above_valence_band_eV": 0.67, "below_conduction_band_eV": 4.58}, {"charges": "+2/0", "above_valence_band_eV": 1.3, "below_conduction_band_eV": 3.96}, {"charges": "0/-1", "above_valence_band_eV": 4.62, "below_conduction_band_eV": 0.63}, {"charges": "-1/-2", "above_valence_band_eV": 4.88, "below_conduction_band_eV": 0.38}]}, "structure": {"cell": {"a": 5.154, "b": 5.225, "c": 5.332, "beta": 99.41}, "sites": [["Zr", "4e", 0.2239, 0.0422, 0.2903], ["O", "4e", 0.0503, 0.7427, 0.5222], ["O", "4e", 0.4313, 0.1674, 0.6551]], "relaxed_in": "r²SCAN", "starting_structure": "a measured one from the Crystallography Open Database"}, "ground_state": {"method": "r²SCAN", "program": "our DFT code", "energy_above_hull_meV_per_atom": 0, "magnetic_order": "none"}, "notes_on_the_results": {"notes": ["VASP then relaxed the perfect cell and eight of the defect's structures in HSE06, on the same lattice. The perfect cell's atoms moved by up to 0.01 Å, which gained 0.03 eV, and the defect's structures were given the same moves beforehand. The valence-band top is the perfect cell's highest level, moved by r²SCAN's step from its k-point to the true top. The gap of 5.26 eV is HSE06's by our DFT code on r²SCAN's structure, plus the 0.05 eV by which relaxing widened it at the cell's k-point.", "With r²SCAN, VASP also relaxed the states that are stable or nearly so in a larger supercell, of 144 atoms whose images lie 12.5 Å apart, and corrected them likewise. That changed their energies by +0.35 eV at +4, +0.26 eV at +3, +0.12 eV at +2, +0.01 eV at +1, +0.08 eV at 0, +0.04 eV at −1 and +0.06 eV at −2. HSE06 wasn't run in that cell, and its energies at those charges are given the same changes. A still larger cell might move a level by up to as much again, either way.", "As the Fermi level rises through the gap, the defect's charge goes from +4 to +2, then 0, then −1, then −2. (+4/+2) lies 0.67 eV above the valence-band top and 4.58 eV below the conduction-band bottom. It takes more than one electron at once (negative U), and there the charge +3 lies 0.25 eV higher. (+2/0) lies 1.30 eV above the valence-band top and 3.96 eV below the conduction-band bottom. It takes more than one electron at once (negative U), and there the charge +1 lies 0.54 eV higher. (0/−1) lies 4.62 eV above the valence-band top and 0.63 eV below the conduction-band bottom. (−1/−2) lies 4.88 eV above the valence-band top and 0.38 eV below the conduction-band bottom.", "Counting from the valence-band top, the study from r²SCAN's energies, in HSE06's gap of 5.21 eV on r²SCAN's structure, has (+4/+3) at 0.62 eV; (+3/+2) at 0.63 eV; (+2/0) at 1.09 eV; (0/−1) at 4.56 eV; (−1/−2) at 4.88 eV.", "At a charge of 0, it has 5 O at 1.71 to 1.86 Å, where Zr had 7 O at 2.05 to 2.27 Å (of which 2 O are now 2.59 to 2.91 Å away), and lies 0.3 Å off the site. At a charge of −1, with one unpaired electron and 57% of the atoms' spin on one Si, it has 3 O at 1.66 to 1.69 Å, where Zr had 7 O at 2.05 to 2.27 Å (of which 4 O are now 2.69 to 2.89 Å away), and lies 0.6 Å off the site. At a charge of −2, it has 3 O at 1.76 to 1.82 Å, where Zr had 7 O at 2.05 to 2.27 Å (of which 4 O are now 2.75 to 2.84 Å away), and lies 0.5 Å off the site. At a charge of +2, it has 5 O at 1.65 to 1.87 Å, where Zr had 7 O at 2.05 to 2.27 Å (of which 2 O are now 2.62 to 3.05 Å away), and lies 0.7 Å off the site, and one O atom has moved 1.5 Å towards the defect's site, and two O have formed a bond of 1.44 Å. At a charge of +4, it has 5 O at 1.68 to 1.78 Å, where Zr had 7 O at 2.05 to 2.27 Å (of which 2 O are now 2.50 to 3.66 Å away), and lies 0.6 Å off the site, and 2 O atoms have moved 1.3 to 1.5 Å off their sites, and two O have formed a bond of 1.45 Å.", "The defect's own relaxation in HSE06 gained 0.06 eV at +4, 0.07 eV at +3, 0.05 eV at +2, 0.12 eV at +1, 0.04 eV at 0, 0.04 eV at −1 and 0.03 eV at −2.", "The following capture's numbers are only for information, and aren't settled, since one of its two states isn't counted as stable. At a charge of +4 the defect can capture an electron from the conduction-band bottom, which frees 4.34 eV. The atoms then move, by 4.6 amu^½ Å in mass-weighted distance, and give 3.67 eV to phonons, so the emission peaks at 0.67 eV. Of that relaxation, 0.23 eV is the correction for the cell's size, mostly for the ions' polarisation beyond it. The motion and its forces are only those within the cell. By the forces that set off that motion, the phonons' mean energy is 38 meV, and so the Huang–Rhys factor is 96. That makes the band 0.88 eV wide at half its height in the cold, and 1.11 eV at 300 K. The two states' parabolas cross 0.03 eV up, which is the classical barrier to capture without light. Any error in HSE06's gap passes into these energies. This capture is at the level (+4/+3), 0.92 eV above the valence-band top and 4.34 eV below the conduction-band bottom. That isn't among the levels above, since the state at a charge of +3 misses being stable by 0.25 eV where it comes nearest. In that state, with one unpaired electron and 75% of the atoms' spin on one O, it has 5 O at 1.70 to 1.84 Å, where Zr had 7 O at 2.05 to 2.27 Å (of which 2 O are now 2.83 to 3.66 Å away), and lies 0.5 Å off the site, and one O atom has moved 1.3 Å away from the defect's site, and two O have formed a bond of 1.46 Å.", "In the study in r²SCAN, but for the move of the valence-band top to HSE06's, the last hole at a charge of +4 and +2 is bound hardly more deeply, if at all, than one that traps itself in the perfect crystal, which gains 0.38 eV with its self-interaction avoided. So it may belong or pass to the host, and those charges may not be stable. HSE06 often makes so wide a gap too narrow, by a few tenths of an eV or, in the widest, by over 2 eV, so levels may lie further from one edge or both than is given, and one just inside the true gap may be missed.", "The functionals r²SCAN, HSE06 and DD-RSH-CAM agree that this defect can turn positive (a donor level) or negative (an acceptor level), but not on its charges: in r²SCAN it is stable at a charge of +4, +3, +2, 0, −1 and −2; in HSE06 and DD-RSH-CAM at +4, +2, 0, −1 and −2. A level counts here however deep it is, and needn't dope the crystal. Further charges may be stable in r²SCAN and DD-RSH-CAM. Of the levels that can be compared, (+2/0) differs most: r²SCAN, HSE06 and DD-RSH-CAM put it 21%, 25% and 33% of the way up their gaps, and differ by 12% of the gap. These results aren't independent: each hybrid starts from r²SCAN's structures and spins and tries no other charge, and r²SCAN takes HSE06's band edges.", "Across a series of dopants on Zr's site in this crystal, r²SCAN, HSE06 and DD-RSH-CAM mostly agree on the trend of the levels that all three give as values. Among 13 dopants, 30 pairs of those levels have the same charges and lie at least 5% of the gap apart in some functional, and all three put 29 of these pairs in the same order. That leaves out any level that one of them doesn't settle, on which they may agree less. On whether a dopant can turn positive, negative, both or neither anywhere in the gap, they agree for 10 of the 10 whose stable charges all three give."]}, "run_times": {"this_property": ["Our DFT code, r²SCAN single point (12 atoms, 72 k-points): 8 s on 4 vCPUs (AMD EPYC).", "Our DFT code, HSE06 single point with band energies (12 atoms, 40 k-points, bands at 5 k-points): 29 s on 16 vCPUs (AMD EPYC).", "Our DFT code, r²SCAN single point with band energies (12 atoms, 126 k-points, bands at 4 k-points): 7 s on 4 vCPUs (AMD EPYC).", "Our DFT code, r²SCAN DFPT Γ-point phonons, permittivity and Born charges with their ground state (12 atoms, 72 k-points, further k-points of its own for the field's response): 28 s on 16 vCPUs (Intel Xeon).", "pydefect, finite-size charge corrections, 103 runs: 1 to 3 s each on 4 vCPUs (AMD EPYC), summing to 4.0 min.", "Its runs, timed or not, include those on the perfect crystal, and the semilocal search for the defect's structures."]}}